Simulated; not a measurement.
{"formula": "Li3FeO4", "space_group": "P2/c", "property": "refractive index and optical absorption", "method": {"name": "r²SCAN+U by independent particles, moved to HSE06's gap, without excitons, local fields, phonons or spin–orbit coupling", "program": "dft", "known_error": "We have no test on magnets, and in our tests on 54 other crystals with direct gaps over 1.2 eV, it missed the refractive index measured below the gap by 3% on average."}, "notes": ["In a magnet one shift for all transitions is crude, and those within an ion's own shell, which colour many such crystals, are missing.", "The onsets share the error of HSE06's gap. In our tests on 44 magnetic insulators of 3d metals, HSE06 missed the measured gap, mostly an edge of absorption, by 0.7 eV on average, and was usually too wide.", "Coordinates of k are in the reciprocal axes of the conventional cell.", "The remaining notes are on the crystal's structure and ground state.", "In our tests on oxides, the gap in r²SCAN with a U missed measured ones by 0.5 eV on average, and was about as often too wide as too narrow.", "r²SCAN+U can choose the wrong magnetic order, or give one to a crystal that really has none."], "values": {"refractive_index_at_long_wavelengths": 2.53, "electronic_permittivity": 6.4, "refractive_index_at_589_nm": 2.85, "refractive_index_at_589_nm_by_polarisation": {"at 3° from a": 2.66, "along b": 2.85, "nearly perpendicular to the ab plane": 3.02}, "birefringence_at_long_wavelengths": 0.234, "birefringence_at_589_nm": 0.356, "abbe_number": null, "onset_of_direct_absorption_at_1_per_μm_eV": 2.84, "onset_above_band_gap_eV": 0.18, "onset_of_direct_absorption_at_10_per_μm_eV": 2.96, "direct_absorption_at_589_nm_per_μm": 0, "efficiency_of_an_ideal_solar_cell_0.5_μm_thick_by_direct_absorption_percent": 6.8}, "structure": {"cell": {"a": 4.996, "b": 5.715, "c": 4.882, "beta": 110.26}, "sites": [["Li", "2e", 0, 0.1182, 0.25], ["Li", "2e", 0, 0.6318, 0.25], ["Li", "2f", 0.5, 0.8816, 0.25], ["Fe", "2f", 0.5, 0.3605, 0.25], ["O", "4g", 0.2625, 0.1486, 0.0284], ["O", "4g", 0.2833, 0.3921, 0.4916]], "relaxed_in": "r²SCAN+U (U = 2.5 eV on Fe)", "starting_structure": "a calculated one from the Open Quantum Materials Database"}, "ground_state": {"method": "r²SCAN+U", "program": "dft", "energy_above_hull_meV_per_atom": 0, "magnetic_order": "antiferromagnetic"}, "notes_on_the_results": {"notes": ["Every transition is moved up by 1.10 eV, which makes the least direct gap 2.73 eV, as in HSE06. The band gap in HSE06 is 2.66 eV, and without phonons nothing is absorbed between the two.", "The transition across r²SCAN+U's least direct gap, at a point near k = (0.32, 0, −0.36), is weak: its Kane energy 2|p|²/m is 0.05 eV, as a mean over polarisations. No transition at that point up to 3.0 eV higher has a mean Kane energy of 1 eV.", "Some polarisation reaches 1 per μm at 2.76 eV, and at 2.88 eV all of them do, a spread of 0.13 eV. The first polarisation lies along b and the last at 20° from a, 90° apart. In between, the strongest absorption falls back to 1.3 per μm, at 2.84 eV.", "Up to 10 eV, the mean ε₂, smoothed by 0.1 eV, has peaks of 12 at 3.3 eV, 6.6 at 5.1 eV and 5.2 at 6.5 eV.", "The mean index rises by 0.3776 from 656 to 486 nm, for an Abbe number of 4.9, which doesn't count, since the crystal absorbs at or near those wavelengths.", "Sunlight (AM1.5G) offers 4.4 mA/cm² above the band gap of 2.66 eV, of which a film 500 nm thick on a mirror, with no reflection at its front, absorbs 3.1 by direct transitions. With only the radiative loss of a perfect absorber with that gap, a film's efficiency would be 6.8%."]}, "run_times": {"this_property": ["HSE06 single point with band energies (16 atoms, 60 k-points, bands at 11 k-points, spin-polarised): 57 s on 16 vCPUs (Intel Xeon).", "r²SCAN+U single point with independent-particle optics (16 atoms, 300 k-points, 150-point k-mesh for the optics, 95 bands, k·p interpolation between the k-points, spin-polarised): 38 s on 16 vCPUs (Intel Xeon).", "r²SCAN+U single point with independent-particle optics (16 atoms, 300 k-points, 1 k-point for the optics, 31 empty bands, spin-polarised): 56 s on 16 vCPUs (Intel Xeon).", "Together these used 40 vCPU-minutes."]}}